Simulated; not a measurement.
{"formula": "RaRe2O8", "space_group": "P-3m1", "property": "refractive index and optical absorption", "method": {"name": "r²SCAN+rVV10 by independent particles, moved to HSE06's gap, without excitons, local fields, phonons or spin–orbit coupling", "program": "dft", "known_error": "In our tests on 54 crystals with direct gaps over 1.2 eV, it missed the refractive index measured below the gap by 3% on average, while Abbe numbers were about a quarter too high, and absorption near the edge was often only half the measured."}, "notes": ["Local fields would lower the index and the absorption most for light polarised perpendicular to its layers. In our tests on four layered semiconductors, that index less the one within the layers was 0.2 to 0.6 too high, so a large birefringence may be half the real one, and a small one many times too small or of the wrong sign.", "The onsets share the error of HSE06's gap. In our tests on 35 oxides of early transition metals to which it gave over 4 eV, HSE06's gap was always wider than the measured one, mostly an edge of absorption, by 1.0 eV on average.", "The remaining notes are on the crystal's structure and ground state.", "Nearly all the compounds of Ra from which the hull is built are copies of like elements' compounds, so a missing competing phase is likelier than usual.", "The gap in r²SCAN+rVV10 is typically 20 to 30% too narrow, by our tests."], "caution": "The crystal's structure or ground state is in some doubt; see the notes after the results.", "structure": {"cell": {"a": 6.888, "c": 4.87}, "sites": [["Ra", "1a", 0, 0, 0], ["Re", "2d", "1/3", "2/3", 0.4082], ["O", "2d", "1/3", "2/3", 0.7603], ["O", "6i", 0.1954, 0.8046, 0.2973]], "relaxed_in": "r²SCAN+rVV10", "starting_structure": "a guess, made by putting other elements into another crystal's structure, with its cell estimated from like compounds, by learned potentials and a fit to DFT's volumes"}, "values": {"refractive_index_at_long_wavelengths": 1.88, "electronic_permittivity": 3.52, "refractive_index_at_589_nm": 1.92, "refractive_index_at_589_nm_by_polarisation": {"across c": 1.92, "along c": 1.91}, "birefringence_at_long_wavelengths": 0.002, "birefringence_at_589_nm": 0.001, "abbe_number": 31, "onset_of_direct_absorption_at_1_per_μm_eV": 5.54, "onset_above_band_gap_eV": 0.03, "onset_of_direct_absorption_at_10_per_μm_eV": 5.67, "direct_absorption_at_589_nm_per_μm": 0, "efficiency_of_an_ideal_solar_cell_0.5_μm_thick_by_direct_absorption_percent": 0.0}, "ground_state": {"method": "r²SCAN+rVV10", "program": "dft", "energy_above_hull_meV_per_atom": 0, "magnetic_order": "none"}, "notes_on_the_results": {"notes": ["Every transition is moved up by 1.08 eV, which makes the least direct gap 5.54 eV, as in HSE06. The band gap in HSE06 is 5.51 eV, and without phonons nothing is absorbed between the two.", "The transition across r²SCAN+rVV10's least direct gap, at A, is allowed: its Kane energy 2|p|²/m is 1.12 eV, as a mean over polarisations (0.70 across c and 2.0 along c). Several states lie at each end, and the Kane energy is summed over those at one end.", "Up to 13 eV, the mean ε₂, smoothed by 0.1 eV, has peaks of 6.1 at 6.6 eV, 4.3 at 8.2 eV, 5.8 at 9.9 eV and 3.6 at 11.5 eV.", "The remaining notes are on the crystal's structure and ground state.", "The crystal's relaxation moved far from the starting structure."]}, "run_times": {"this_property": ["HSE06 single point with band energies (11 atoms, 36 k-points, bands at 3 k-points): 25 s on 16 vCPUs (Intel Xeon).", "r²SCAN+rVV10 single point with independent-particle optics, 2 runs (11 atoms, 96 k-points): 19 s (1 k-point for the optics, 37 empty bands) and 9.1 min (55 empty bands, k·p interpolation between the k-points) on 4 vCPUs (Intel Xeon).", "Together these used 44 vCPU-minutes."]}}